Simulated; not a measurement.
{"formula": "La2Rh5Ge4", "space_group": "Fmmm", "property": "Bader charges", "method": {"name": "r²SCAN, with Bader's analysis of the density", "program": "our DFT code", "known_error": "In our tests on over 100 crystals, our DFT code's and VASP's mean charges of an element differed by 0.01 e in the median, and by about 0.3 e at most, in perchlorates, where our DFT code's match a calculation with all the electrons."}, "notes": ["Sites are numbered by element in the order of the structure's list, and are given only where an element's atoms differ by 0.05 e or more.", "A Bader charge is not an oxidation state: in a salt it's usually smaller, and in an alloy it also counts how the atoms share the space.", "Our own script averages the atoms' charges, and gives any maximum of the density on a bond between two like atoms of a non-metal or metalloid to those atoms.", "Electrons between the atoms, as in an electride, count as an atom's unless the density has a maximum there."], "structure": {"cell": {"a": 5.722, "b": 9.895, "c": 14.484}, "sites": [["La", "8i", 0, 0, 0.3692], ["Rh", "4a", 0, 0, 0], ["Rh", "8e", 0.25, 0.25, 0], ["Rh", "8f", 0.25, 0.25, 0.25], ["Ge", "16m", 0, 0.1594, 0.129]], "relaxed_in": "r²SCAN", "starting_structure": "a calculated one from the Alexandria database"}, "values": {"mean_charges_e": {"La": 1.64, "Rh": -0.71, "Ge": 0.07}, "charges_of_unlike_sites_e": {"Rh1": -0.7, "Rh2": -0.63, "Rh3": -0.8}, "mean_basin_volumes_Å3": {"La": 21.8, "Rh": 19.4, "Ge": 16.1}}, "ground_state": {"method": "r²SCAN", "program": "our DFT code", "energy_above_hull_meV_per_atom": 75, "magnetic_order": "none"}, "run_times": {"this_property": ["Our DFT code, r²SCAN single point with Bader charges (11 atoms, 448 k-points): 1.9 min on 4 vCPUs (Intel Xeon)."]}}